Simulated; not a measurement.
{"formula": "BeGeN2", "space_group": "Pna2_1", "property": "piezoelectric response", "method": {"name": "r²SCAN, from the Berry phases and stresses of strained cells, the Born charges and the vibrations at Γ, at 0 K", "program": "dft", "known_error": "In our tests of r²SCAN on three crystals like wurtzite, d₃₃ was 2 to 20% from the measured one, and a soft crystal's coefficients, or those whose electrons' and atoms' parts largely cancel, can be much further off."}, "notes": ["The coefficients are the independent ones of one domain, in Voigt's notation, with x along a and y in the plane of a and b. e is for a held strain, and d for a free crystal.", "The remaining notes are on the crystal's structure and ground state.", "The gap in r²SCAN is typically 20 to 30% too narrow, by our tests."], "caution": "Some of these results are doubtful; see the notes after them.", "structure": {"cell": {"a": 5.144, "b": 5.906, "c": 4.837}, "sites": [["Be", "4a", 0.0803, 0.1251, 0], ["Ge", "4a", 0.09, 0.6245, -0.0002], ["N", "4a", 0.0739, 0.1171, 0.366], ["N", "4a", 0.0892, 0.6326, 0.3856]], "relaxed_in": "r²SCAN", "starting_structure": "a calculated one from the Materials Project"}, "values": {"largest_longitudinal_e_C_per_m2": 0.28, "largest_longitudinal_d_pC_per_N": 0.7, "largest_shear_d_pC_per_N": 1.0, "size_of_hydrostatic_d_pC_per_N": 0.1, "largest_longitudinal_g_mV_m_per_N": 8.2, "largest_thickness_coupling_k2_percent": 0.2, "largest_shear_thickness_coupling_k2_percent": 0.2, "largest_clamped_film_e31f_C_per_m2": 0.24, "largest_harvesting_figure_GPa": 0.7, "e_C_per_m2": {"e15": -0.08, "e24": -0.05, "e31": -0.12, "e32": -0.2, "e33": 0.28}, "d_pC_per_N": {"d15": -0.6, "d24": -0.3, "d31": -0.3, "d32": -0.5, "d33": 0.7}, "elastic_constants_GPa": {"C11": 444, "C12": 114, "C13": 76.8, "C22": 428, "C23": 72.0, "C33": 483, "C44": 138, "C55": 133, "C66": 161}}, "ground_state": {"method": "r²SCAN", "program": "dft", "energy_above_hull_meV_per_atom": 0, "magnetic_order": "none"}, "notes_on_the_results": {"notes": ["The longitudinal e is largest in size along c, at +0.28 C/m². Of that, −0.75 comes from the electrons with the atoms held, and +1.03 from the atoms' shifts.", "A plate's most nearly longitudinal thickness vibration has a coupling k² of up to 0.2%, with the plate's normal along c. Along it, the static permittivity with the cell held is 9.8, and the stiffness against stretching is 483 GPa. A shear thickness vibration's k² is up to 0.2%, with the normal along (x, y, z) = (0.00, 0.59, 0.81).", "In a film that its substrate holds in the plane, the transverse coefficient e₃₁,f, which is the charge on its faces for a stretch in the plane, is up to 0.24 C/m² in size, with the film's normal along c. The harvesting figure e₃₁,f²/ε is up to 0.7 GPa, with the normal along c, where the film's relative permittivity is 9.8.", "In size, the largest longitudinal d is 0.7 pC/N, along c. The largest voltage coefficient g of a plate with electrodes on its faces, which is d over the free crystal's permittivity, both along its normal, is 8.2 mV m/N, along c. The largest shear coefficient of any cut is 1.0 pC/N in size, with the field along (x, y, z) = (0.00, 0.54, 0.84), and the shear in a plane that contains the field. The hydrostatic coefficient, which is the polarisation that an equal pressure on all sides gives, is 0.1 pC/N in size. For a field along the polar axis, in whichever sense gives the larger result, the least of the three principal strain coefficients is −0.5 pC/N. That is no further from zero than its error of 0.8 pC/N, so its sign isn't settled.", "The electrons' and the atoms' parts largely cancel, so e and the figures that follow from it are rough."]}, "run_times": {"this_property": ["r²SCAN DFPT Γ-point phonons, permittivity and Born charges with their ground state (16 atoms, 72 k-points, 288-point k-mesh for the field's response in a reduced basis): 5.0 min on 16 vCPUs (AMD EPYC).", "r²SCAN single point with Berry-phase polarisation, 7 runs (16 atoms, 5×5×5 k-mesh): 17 to 48 s each on 4 vCPUs, summing to 4.3 min.", "Together these used 97 vCPU-minutes."]}}